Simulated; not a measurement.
{"formula": "Ba(SCN)Cl·H2O", "space_group": "Pnma", "property": "one free layer's structure and bands, and the energy to peel it off the crystal", "method": {"name": "r²SCAN+rVV10, with HSE06 for the gap that is marked so", "program": "dft", "known_error": "In our tests its exfoliation energies lay within the wide scatter of measurements for three crystals and 35% under the one measurement for a fourth, the gaps of 11 monolayers were on average a fifth narrower than tunnelling spectra give on a substrate (which itself narrows them), and the ionisation energies of three dichalcogenides were within 0.15 eV of the usual values on a substrate, so that with the narrow gaps their affinities came out 0.4 to 0.6 eV too large, while wide-gap BN's ionisation energy was 1.5 eV too small. Those tests were all without HSE06."}, "notes": ["The layers touch through hydrogen atoms and may be held by hydrogen bonds, which hold none of the crystals in our tests.", "The layer's values leave out spin–orbit coupling.", "The shortest contact between the crystal's layers is H–S.", "The layer was relaxed with about 14 Å of vacuum between its images, keeping its symmetry, and wasn't tested for distortions or unstable vibrations. Its cell is converged to about 0.3% by its stress, with any steps made between relaxations in fixed cells.", "The space group and the ground state are the bulk crystal's, as are the sizes of the errors in the later notes, though their warnings about the method hold for the layer too.", "The remaining notes are on the crystal's structure and ground state.", "The gap in r²SCAN+rVV10 is typically 20 to 30% too narrow, by our tests."], "caution": "Some of these results are doubtful; see the notes after them.", "structure": {"free_layer": {"layer_group_in_its_standard_setting": "p2_1/m11", "cell": {"a": 4.687, "b": 5.803, "gamma": 90.0}, "columns": ["element", "x", "y", "height_Å"], "atoms": [["Ba", 0.75, 0.7601, -1.69], ["Ba", 0.25, 0.2399, 1.69], ["C", 0.25, 0.2012, -2.937], ["C", 0.75, 0.7988, 2.937], ["O", 0.75, 0.9022, -4.389], ["O", 0.25, 0.0978, 4.389], ["N", 0.25, 0.0061, -2.605], ["N", 0.75, 0.9939, 2.605], ["H", 0.5867, 0.9995, -4.542], ["H", 0.9133, 0.9995, -4.542], ["H", 0.0867, 0.0005, 4.542], ["H", 0.4133, 0.0005, 4.542], ["S", 0.25, 0.4658, -3.463], ["S", 0.75, 0.5342, 3.463], ["Cl", 0.75, 0.2612, -0.436], ["Cl", 0.25, 0.7388, 0.436]], "relaxed_in": "r²SCAN+rVV10"}, "bulk_crystal": {"cell": {"a": 5.849, "b": 4.732, "c": 19.899}, "sites": [["Ba", "4c", 0.2392, 0.25, 0.0834], ["C", "4c", 0.1847, 0.25, 0.8528], ["O", "4c", 0.1654, 0.25, 0.2174], ["N", "4c", -0.0083, 0.25, 0.869], ["H", "8d", 0.1122, 0.0882, 0.2431], ["S", "4c", 0.4529, 0.25, 0.8298], ["Cl", "4c", 0.2389, 0.25, 0.4774]], "relaxed_in": "r²SCAN+rVV10", "starting_structure": "a calculated one from the Materials Project"}}, "values": {"exfoliation_energy_meV_per_Å2": 34.6, "exfoliation_energy_meV_per_atom": 60, "exfoliation_energy_without_relaxing_the_layer_meV_per_Å2": 42.5, "layer_band_gap_eV": 5.04, "layer_gap_is_direct": false, "layer_least_direct_gap_eV": 5.19, "layer_valence_top_at": "S", "layer_conduction_bottom_at": "Γ", "layer_band_gap_hse06_eV": 5.52, "layer_ionisation_energy_eV": 6.32, "layer_electron_affinity_eV": 1.28, "layer_magnetic_order": "none", "layer_thickness_between_outermost_nuclei_Å": 9.08, "layer_strain_when_freed_percent": {"least": -1.0, "greatest": -0.8}, "layer_spacing_in_the_crystal_Å": 9.95, "shortest_contact_between_layers_Å": 2.38}, "ground_state": {"method": "r²SCAN+rVV10", "program": "dft", "energy_above_hull_meV_per_atom": 105, "magnetic_order": "none"}, "notes_on_the_results": {"notes": ["The layer changes its shape when it's freed, with atoms moving by up to 0.7 Å.", "Where the edges lie is less sure than the gap, since other valleys may come close.", "In HSE06, by the DFT code, at the same positions and without spin–orbit coupling, the layer's gap is 5.52 eV, indirect by 0.18 eV. The crystal's gap in HSE06 is 6.13 eV.", "The lowest empty level lies so near the vacuum's that it may be a diffuse state, which spreads out from the layer's faces. Its depth, and so the gap and the affinity, can depend much on the functional."]}, "run_times": {"this_property": ["r²SCAN+rVV10 single point, 6 runs (32 atoms, 40 k-points): 14 to 23 s each on 16 vCPUs (AMD EPYC), summing to 1.8 min.", "r²SCAN+rVV10 single point, 2 runs (16 atoms, 20 k-points, cell with vacuum): 10 to 11 s each on 4 vCPUs (AMD EPYC).", "r²SCAN+rVV10 relaxation in a fixed cell, 5 runs: from 9 s (16 atoms, 20 k-points, cell with vacuum, 7 steps) to 76 s (32 atoms, 40 k-points, 18 steps) on 16 vCPUs (AMD EPYC), summing to 2.1 min.", "r²SCAN+rVV10 single point with band energies, 5 runs (16 atoms, 20 k-points, cell with vacuum): from 11 s (bands at 17 k-points) to 19 s (bands at 59 k-points) on 16 vCPUs (AMD EPYC), summing to 77 s.", "HSE06 single point with band energies, 2 runs (12 k-points, bands at 4 k-points): 23 s (16 atoms, cell with vacuum) and 31 s (32 atoms) on 16 vCPUs (AMD EPYC).", "Together these used 99 vCPU-minutes."]}}